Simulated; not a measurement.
{"formula": "Cu2Sb", "space_group": "P4/nmm", "property": "vacancy", "of": {"defect": "Cu vacancy", "site": ["Cu", "2c", 0.25, 0.25, 0.2654], "charge": 0}, "method": {"name": "r²SCAN supercell, relaxed in a fixed cell", "program": "dft", "known_error": "In 25 pure metals the vacancy's energy was 0.3 eV from the measured one on average and up to 1.1 eV off; no alloy or metallic compound was checked, and of magnetic compounds only two oxides, whose O vacancies were 0.3 and 0.9 eV too high."}, "notes": ["It is in a supercell of 48 atoms that repeats every 10.0 Å.", "An element's sites are numbered in the order in which the structure lists them.", "The values leave out spin–orbit coupling."], "structure": {"origin_choice": 2, "cell": {"a": 3.999, "c": 6.057}, "sites": [["Cu", "2a", 0.75, 0.25, 0], ["Cu", "2c", 0.25, 0.25, 0.2654], ["Sb", "2c", 0.25, 0.25, 0.7016]], "relaxed_in": "r²SCAN", "starting_structure": "a measured one from the Crystallography Open Database"}, "values": {"formation_energy_with_its_atom_put_in_its_element_eV": -0.04, "the_same_with_no_atom_moved_eV": 0.02, "element_as": "fcc Cu (space group Fm-3m)", "change_of_net_moment_muB": 0.0}, "ground_state": {"method": "r²SCAN", "program": "dft", "energy_above_hull_meV_per_atom": 31, "magnetic_order": "none"}, "notes_on_the_results": {"notes": ["Of the sites that DFT relaxed, the cheapest is Cu2. Since its energy is below zero, the perfect crystal would give up some Cu to the element.", "Relaxing moves the nearest atoms: 4 Cu by 0.01 Å inwards; 5 Sb by 0.01 Å inwards on average.", "A learned potential (PET-OMat) gave DFT its first guesses, and found no other low minimum by pushing the atoms around this vacancy. Also relaxed: Cu1, 0.30 eV higher (its largest move is Sb's 0.13 Å). That comparison is only on the relaxation's coarser k-points."]}, "run_times": {"this_property": ["The learned potential PET-OMat, relaxations of a supercell with a vacancy (47 atoms, 2 defect positions): 35 s on 16 vCPUs (AMD EPYC).", "r²SCAN relaxation in a fixed cell, 3 runs (3×3×3 k-mesh, 4 steps): from 42 s (48 atoms) to 59 s (47 atoms) on 16 vCPUs (Intel Xeon), summing to 2.4 min.", "r²SCAN single point, 5 runs (47 atoms): from 59 s (3×3×3 k-mesh, spin-polarised) to 95 s (192 k-points) on 16 vCPUs (Intel Xeon), summing to 6.6 min.", "r²SCAN single point, 4 runs: from 10 s (6 atoms, 216 k-points) to 71 s (47 atoms, 3×3×3 k-mesh) on 4 vCPUs (Intel Xeon), summing to 3.2 min.", "Together these used 2.8 vCPU-hours.", "Its runs, timed or not, include those on the perfect crystal, but not any shared ones behind its element's energy."]}}